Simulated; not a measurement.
{"formula": "TiCoZn", "space_group": "Cmcm", "property": "orbital make-up of the electronic states", "method": {"name": "r²SCAN, with Löwdin's projections of the states", "program": "our DFT code", "known_error": "In our tests on 61 crystals, our DFT code and VASP agreed within 0.05 eV on a centre and 1 point on a share nine times in ten, but another choice of orbitals often changes a share by 10 to 60% of itself, and typically moves a centre by 0.1 eV, or by 0.3 for an early metal's d and 0.7 for a metal's p."}, "notes": ["Our DFT code projects the states on free atoms' orbitals, made orthogonal by Löwdin's method, and our own script averages over energy, so counts and shares are approximate.", "A shell's centre is the mean energy of the middle 80% of its filled states, over all its element's atoms, and its marks are the means around their 10% and 90% points. Its count includes its share of the bonds, so a formally empty shell has one too.", "In our tests against measurement (in arXiv:1505.05245 and arXiv:2007.11150), r²SCAN put the d states of Zn and Cd 1.6 to 3.2 eV too high.", "Energies are from the Fermi level, and states are counted down to −12 eV, or −17 for Ti 3d and Zn 3d. A shell may have gaps between its marks, so its centre is a mean and needn't be a level. Weight in a distant band can pull a mark far out, and the centre too.", "Densities of states are of both spins, and are converged to about 5%, except beside narrow peaks and in dips. Those at the Fermi level are averaged over about 0.1 eV, so beside a steep edge they take in its tail.", "The rest of the states lies in shells that aren't named, such as most elements' outer s, or in no orbital, as between the atoms. Most metals' empty p shells aren't projected on, so their neighbours' counts and shares take in part of that weight.", "The remaining notes are on the crystal's structure and ground state.", "r²SCAN puts the magnetic metals Cr, Fe and Co too low in energy beside many of their compounds, so one that has been made can seem unstable, most of all where that element is among its competing phases."], "caution": "The crystal's structure or ground state is in some doubt; see the notes after the results.", "values": {"filled_shells": {"Ti 3d": {"electrons_per_atom": 3.0, "centre_eV": -1.77, "lower_mark_eV": -4.3, "upper_mark_eV": -0.4}, "Co 3d": {"electrons_per_atom": 8.0, "centre_eV": -1.82, "lower_mark_eV": -3.1, "upper_mark_eV": -0.8}, "Zn 3d": {"electrons_per_atom": 9.9, "centre_eV": -7.46, "lower_mark_eV": -7.9, "upper_mark_eV": -7.0}}, "states_at_the_fermi_level_per_eV_per_atom": 0.53, "mean_states_per_eV_per_atom_in_ranges_from_the_fermi_level": {"−1.5 to 0 eV": 1.07, "−0.3 to 0 eV": 0.57, "0 to 0.3 eV": 0.54, "0 to 1.5 eV": 0.77}, "shares_at_the_fermi_level_percent": {"Ti 3d": 43, "Co 3d": 30, "Zn 3d": 1, "the rest": 25}, "states_at_the_fermi_level_per_eV_per_atom_of_its_element": {"Ti 3d": 0.69, "Co 3d": 0.48, "Zn 3d": 0.015}}, "structure": {"cell": {"a": 3.975, "b": 8.181, "c": 4.91}, "sites": [["Ti", "4c", 0, 0.2954, 0.25], ["Co", "4c", 0, 0.6063, 0.25], ["Zn", "4a", 0, 0, 0]], "relaxed_in": "r²SCAN", "starting_structure": "a calculated one from the Alexandria database"}, "ground_state": {"method": "r²SCAN", "program": "our DFT code", "energy_above_hull_meV_per_atom": 78, "magnetic_order": "antiferromagnetic", "kind_of_order_is_decided_in_this_method": false}, "notes_on_the_results": {"notes": ["Within 1.5 eV of the Fermi level the density of states, per eV and atom and averaged over about 0.1 eV, is highest (2.04) at the lower end of that range. Within 1.5 eV of the Fermi level it is lowest (0.52) at −0.05 eV.", "The remaining notes are on the crystal's structure and ground state.", "The magnetic order is undecided, since the lowest states are too close to rank with confidence. DFT often gives a metal weak moments that the real one lacks, so this one's may not be real."]}, "run_times": {"this_property": ["Our DFT code, r²SCAN single point with density of states (12 atoms, 315 k-points, 1,904-point k-mesh for the density of states, spin-polarised): 42 s on 16 vCPUs (AMD EPYC)."]}}